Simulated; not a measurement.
{"formula": "Na3Pa2ZrTe6", "space_group": "C2/m", "property": "orbital make-up of the electronic states", "method": {"name": "r²SCAN+rVV10, with Löwdin's projections of the states", "program": "our DFT code", "known_error": "In our tests on 61 crystals, our DFT code and VASP agreed within 0.05 eV on a centre and 1 point on a share nine times in ten, but another choice of orbitals often changes a share by 10 to 60% of itself, and typically moves a centre by 0.1 eV, or by 0.3 for an early metal's d and 0.7 for a metal's p."}, "notes": ["Our DFT code projects the states on free atoms' orbitals, made orthogonal by Löwdin's method, and our own script averages over energy, so counts and shares are approximate.", "A shell's centre is the mean energy of the middle 80% of its filled states, over all its element's atoms, and its marks are the means around their 10% and 90% points. Its count includes its share of the bonds, so a formally empty shell has one too.", "Energies are from the Fermi level, and states are counted down to −12 eV, or −17 for Pa 6d, Zr 4d, Te 5s and Te 5p. A shell may have gaps between its marks, so its centre is a mean and needn't be a level. Weight in a distant band can pull a mark far out, and the centre too.", "In reality the 5f states of Pa are much changed by spin–orbit coupling and by correlation, which are left out, so their figures are only a rough guide.", "Densities of states are of both spins, and are converged to about 5%, except beside narrow peaks and in dips. Those at the Fermi level are averaged over about 0.1 eV, so beside a steep edge they take in its tail.", "The rest of the states lies in shells that aren't named, such as most elements' outer s, or in no orbital, as between the atoms. Most metals' empty p shells aren't projected on, so their neighbours' counts and shares take in part of that weight.", "The d shell of Pa is wide enough to take in part of the neighbours' states, so its weight in the filled states and at the Fermi level can be too high.", "These states are calculated without spin–orbit coupling, which would split Te 5p.", "The remaining notes are on the crystal's structure and ground state.", "Few compounds of Pa have been made, so a missing competing phase is likelier than usual.", "A partly filled 5f shell has several states in r²SCAN, and a calculation can end in one that is up to 0.1 eV per atom above the lowest, with another gap and another ranking of the magnetic orders. In our tests, r²SCAN's volumes for metals with moments on uranium, plutonium or americium ran from 6% too small to 15% too large.", "The ground state's moments on protactinium are the spins alone, without the orbital moments that spin–orbit coupling brings. The real moments on protactinium, and their order, may be quite different, and in many such metals they vanish.", "DFT can miss strong correlation in the 5f bands of protactinium, so the real states at the Fermi level may be quite different.", "r²SCAN+rVV10 can give a metal moments that are too large, or that the real one lacks, and can choose the wrong order."], "caution": "The crystal's structure or ground state is in some doubt; see the notes after the results.", "values": {"filled_shells": {"Pa 6d": {"electrons_per_atom": 2.6, "centre_eV": null, "lower_mark_eV": null, "upper_mark_eV": -0.7}, "Pa 5f": {"electrons_per_atom": 1.9, "centre_eV": -0.82, "lower_mark_eV": -3.1, "upper_mark_eV": -0.1}, "Zr 4d": {"electrons_per_atom": 3.0, "centre_eV": -2.31, "lower_mark_eV": null, "upper_mark_eV": -0.2}, "Te 5s": {"electrons_per_atom": 1.7, "centre_eV": -11.68, "lower_mark_eV": -12.1, "upper_mark_eV": -10.6}, "Te 5p": {"electrons_per_atom": 4.6, "centre_eV": -3.32, "lower_mark_eV": -4.6, "upper_mark_eV": -2.2}}, "states_at_the_fermi_level_per_eV_per_atom": 0.51, "mean_states_per_eV_per_atom_in_ranges_from_the_fermi_level": {"−1.5 to 0 eV": 0.28, "−0.3 to 0 eV": 0.62, "0 to 0.3 eV": 0.34, "0 to 1.5 eV": 1.23}, "shares_at_the_fermi_level_percent": {"Pa 5f": 67, "Pa 6d": 14, "Zr 4d": 13, "Te 5p": 4, "the rest": 3}, "states_at_the_fermi_level_per_eV_per_atom_of_its_element": {"Pa 6d": 0.43, "Pa 5f": 2.05, "Zr 4d": 0.79, "Te 5s": 0.003, "Te 5p": 0.04}}, "structure": {"cell": {"a": 7.413, "b": 12.702, "c": 8.067, "beta": 107.54}, "sites": [["Na", "2a", 0, 0, 0], ["Na", "4g", 0, 0.328, 0], ["Pa", "4h", 0, 0.1624, 0.5], ["Zr", "2d", 0, 0.5, 0.5], ["Te", "4i", 0.2621, 0, 0.7433], ["Te", "8j", 0.2389, 0.3381, 0.737]], "relaxed_in": "r²SCAN+rVV10", "starting_structure": "a calculated one from the Alexandria database"}, "ground_state": {"method": "r²SCAN+rVV10", "program": "our DFT code", "energy_above_hull_meV_per_atom": 38, "magnetic_order": "antiferromagnetic", "kind_of_order_is_decided_in_this_method": false}, "notes_on_the_results": {"notes": ["Part of Pa 6d lies far down, among the s bands, which pull its lower mark down to −10.7 eV, and can pull its centre too, which comes out at −3.94 eV, so neither is given as a value.", "Part of Zr 4d lies far down, among the s bands, which pull its lower mark down to −6.3 eV, so that isn't given as a value.", "Within 1.5 eV of the Fermi level the density of states, per eV and atom and averaged over about 0.1 eV, is highest (2.87) at +1.40 eV. Unaveraged, it is under 0.002, as in a gap or a very light band, from about −1.52 to −0.72 eV.", "The remaining notes are on the crystal's structure and ground state.", "The magnetic order is undecided, since the lowest states are too close to rank with confidence."]}, "run_times": {"this_property": ["Our DFT code, r²SCAN+rVV10 single point with density of states (24 atoms, 108 k-points, 605-point k-mesh for the density of states, spin-polarised): 5.9 min on 16 vCPUs (Intel Xeon)."]}}